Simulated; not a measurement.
{"formula": "La8Ga2Bi", "space_group": "C2/m", "property": "relaxed structure and formation energy", "method": {"name": "r²SCAN", "program": "dft", "known_error": "On alloys and other crystals with few anions or none in our tests, it missed measured formation enthalpies by 0.05 eV per atom and volumes by 1.5% on average. Its competing phases and elements may have used any of our builds. Put on one zero, their energies agreed within 0.13 meV per atom in nine of ten, but about one magnetic run in fifty ended in another state."}, "notes": ["The values with spin–orbit coupling rest on a further run, with no atom moved. All the others leave it out.", "The hull is built from a list of measured and predicted phases of these elements, in the same method. Most of those were relaxed by a learned potential and then loosely by DFT, which in a few left the potential's cell as it was.", "Without spin–orbit coupling, which lowers free atoms of Tl, Pb, Bi and Po, the cohesive energy is too high.", "The states at the Fermi level are averaged over about 0.1 eV.", "A label such as La1 counts that element's sites, in the structure's order.", "The formation energy is relative to double hcp La, α-Ga and rhombohedral Bi.", "Our list of phases has no other structure of this formula, so none was compared."], "values": {"formation_energy_eV_per_atom": -0.46, "energy_above_hull_meV_per_atom": 67, "cohesive_energy_eV_per_atom": 4.04, "band_gap_eV": 0.0, "states_at_fermi_level_per_eV_per_atom": 0.97, "unenhanced_sommerfeld_coefficient_mJ_per_K2_per_mol_of_atoms": 2.29, "density_g_per_cm3": 6.98, "volume_Å3_per_atom": 31.58, "magnetic_order": "none", "formation_energy_with_spin_orbit_eV_per_atom": -0.452, "band_gap_with_spin_orbit_eV": 0.0, "states_at_fermi_level_with_spin_orbit_per_eV_per_atom": 0.97, "dimensions_of_bonding": 3, "is_polar": false, "nearest_neighbours_Å": {"La–Ga": 3.12, "La–La": 3.21, "La–Bi": 3.38}, "neighbours": {"La1": "8 La (2 at 3.21 and 6 at 3.77 to 3.92 Å), 3 Ga (2 at 3.32 and 1 at 3.56 Å) and 1 Bi at 3.50 Å", "La2": "3 Ga (1 at 3.18 and 2 at 3.51 Å), 8 La at 3.24 to 3.82 Å and 1 Bi at 3.38 Å [distorted cuboctahedron]", "La3": "3 Ga (2 at 3.17 and 1 at 3.29 Å), 8 La (2 at 3.21 and 6 at 3.77 to 4.10 Å) and 2 Bi at 3.87 Å", "La4": "1 Ga at 3.12 Å, 9 La (2 at 3.24 and 7 at 3.76 to 4.10 Å) and 2 Bi at 3.69 Å", "Ga": "10 La at 3.12 to 3.56 Å", "Bi": "12 La at 3.38 to 3.87 Å [cuboctahedron]"}, "lowest_mixture_of_other_formulas": [{"formula": "La3Ga", "space_group": "P2_1/c", "share_of_atoms": 0.727, "formation_energy_eV_per_atom": -0.38, "structure_is_from": "our own calculations"}, {"formula": "La2Bi", "space_group": "I4/mmm", "share_of_atoms": 0.273, "formation_energy_eV_per_atom": -0.917, "structure_is_from": "the Materials Project"}], "energy_above_that_mixture_meV_per_atom": 67}, "structure": {"cell": {"a": 18.049, "b": 4.926, "c": 8.381, "beta": 111.19}, "sites": [["La", "4i", 0.1111, 0, 0.44], ["La", "4i", 0.172, 0, 0.9259], ["La", "4i", 0.3356, 0, 0.74], ["La", "4i", 0.4431, 0, 0.2629], ["Ga", "4i", 0.2815, 0, 0.3204], ["Bi", "2a", 0, 0, 0]], "relaxed_in": "r²SCAN", "before_relaxation": {"source": "a calculated one from the Alexandria database", "space_group": "C2/m", "cell": {"a": 17.977, "b": 4.973, "c": 8.331, "beta": 111.09}, "sites": [["La", "4i", 0.1098, 0, 0.4438], ["La", "4i", 0.1734, 0, 0.9269], ["La", "4i", 0.3364, 0, 0.7446], ["La", "4i", 0.4459, 0, 0.2637], ["Ga", "4i", 0.2822, 0, 0.3231], ["Bi", "2a", 0, 0, 0]]}}, "notes_on_the_results": {"notes": ["DFT reaches this structure both by itself and after a learned potential has taken the relaxation's first steps. No distortion of lower symmetry was looked for, except any that an order of spins or orbitals brings, so the crystal may be unstable against one.", "No lower state came from starting with parallel or opposed spins. The relaxation ended with a net 0.28 μB in its cell of 11 atoms, which counts as only a trace, so the final run had no spin."]}, "run_times": {"relaxation_and_ground_state": ["The learned potential PET-MAD, first guess at the structure, which DFT may not use (11 atoms): 19 s on 4 vCPUs (AMD EPYC).", "r²SCAN single point, 3 runs (11 atoms): from 22 s (120 k-points, light settings) to 35 s (24 k-points, spin-polarised) on 4 vCPUs (AMD EPYC), summing to 91 s.", "r²SCAN single point, 18 runs (11 atoms): from 17 s to 39 s (both of those: 120 k-points, spin-polarised, light settings) on 16 vCPUs (AMD EPYC), summing to 7.4 min.", "r²SCAN relaxation, 4 runs (11 atoms, spin-polarised): from 33 s (48 k-points, 5 steps) to 75 s (135 k-points, 7 steps) on 16 vCPUs (AMD EPYC), summing to 3.6 min.", "r²SCAN single point with band energies (11 atoms, 135 k-points, bands at 204 k-points): 23 s on 16 vCPUs (AMD EPYC).", "r²SCAN single point with density of states (11 atoms, 72 k-points, 576-point k-mesh for the density of states): 17 s on 16 vCPUs (AMD EPYC).", "r²SCAN+SOC single point with density of states (11 atoms, 72 k-points, 576-point k-mesh for the density of states): 2.2 min on 16 vCPUs (AMD EPYC).", "Together these used 3.8 vCPU-hours."]}}